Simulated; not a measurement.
{"formula": "RbKNbCl6", "space_group": "P-31c", "property": "magnetic ground state among collinear orders", "method": {"name": "r²SCAN+rVV10", "program": "dft", "known_error": "On insulators without a U in our tests, it told rightly whether a magnet has a net moment or is an antiferromagnet in 124 of 135, missed measured ordered moments by 0.4 μB on average, and gave an order to 9 of 22 that really have none. Its competing phases and elements may have used any of our builds. Put on one zero, their energies agreed within 0.13 meV per atom in nine of ten, but about one magnetic run in fifty ended in another state."}, "notes": ["The moments are spins alone, and a site's is that within a sphere whose radius is about 0.4 of its atom's shortest bond. That holds only a third to three quarters of a 4d or 5d ion's spin.", "Without a U, the gap in r²SCAN+rVV10 of a compound with moments on an open d shell can be several times too narrow."], "caution": "Some of these results are doubtful; see the notes after them.", "values": {"magnetic_order": "ferromagnetic", "kind_of_order_is_decided_in_this_method": false, "net_moment_μB_per_formula_unit": 1.0, "magnetisation_T": 0.04, "site_moments_μB": {"Nb": 0.64}, "list_of_orders_from_another_structure_or_filling": [{"order": "parallel spins", "energy_meV_per_magnetic_atom": 0}, {"order": "spins opposed in all of the Nb–Nb pairs at 7.33 Å and 1/4 at 7.35 Å", "energy_meV_per_magnetic_atom": 0.1}, {"order": "spins opposed in none of the Nb–Nb pairs at 7.33 Å and half at 7.35 Å", "energy_meV_per_magnetic_atom": 0.5}, {"order": "spins opposed in none of the Nb–Nb pairs at 7.33 Å and 3/4 at 7.35 Å", "energy_meV_per_magnetic_atom": 0.6}]}, "structure": {"cell": {"a": 7.506, "c": 11.854}, "sites": [["Rb", "2b", 0, 0, 0], ["K", "2c", "1/3", "2/3", 0.25], ["Nb", "2d", "2/3", "1/3", 0.25], ["Cl", "12i", 0.0674, 0.4064, 0.6312]], "relaxed_in": "r²SCAN+rVV10", "starting_structure": "a calculated one from the Alexandria database"}, "ground_state": {"method": "r²SCAN+rVV10", "program": "dft", "energy_above_hull_meV_per_atom": 74}, "notes_on_the_results": {"notes": ["By their coarse meshes of k-points, the list's energies can be several meV off.", "The runs in the list of orders had another structure, spin state or filling of the orbitals than the ground state, so their energies don't measure the coupling of its spins.", "The magnetic order is undecided, since the lowest states are too close to rank with confidence. One of them has opposed spins and no net moment, and the values are for another. The spins lie 7.3 Å or more apart and hardly couple, so they would be paramagnetic at all but the lowest temperatures.", "This is the lowest state found from 19 collinear starts. The list's distances and energies, per Nb, are from rougher runs with fewer k-points, on one structure close to the final one. With the two compared states relaxed and with the full k-points, the best other state lies 0.1 meV per Nb higher. In the rougher runs, an opposed order at +0.1 meV per Nb has a gap in r²SCAN+rVV10 that is 0.10 eV wider than parallel spins'. The list leaves out further states, from +0.7 up.", "Parallel spins gain 127 meV per Nb on leaving the crystal's symmetry, under which the electrons share a degenerate level's orbitals equally. That comes from filling some of those orbitals rather than others, together with the distortion, and mostly from the filling if the atoms hardly move.", "A distortion to a lower symmetry strains the crystal by up to 0.3% and shifts atoms by up to 0.04 Å, which is averaged out in the structure that is given."]}}